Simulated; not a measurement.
{"formula": "LaCuSe2", "space_group": "P2/m", "property": "effective masses", "method": {"name": "r²SCAN+rVV10 without spin–orbit coupling or phonons, as the bare bands' conductivity masses, averaged over each edge's carriers at 300 K", "program": "The DFT code and BoltzTraP2 26.3.1", "known_error": "In our tests against HSE06 with spin–orbit coupling, r²SCAN's mean masses were 8% off for the electrons of 12 semiconductors and 13% off for the holes of nine, which were mostly too light."}, "notes": ["A carrier's mass is the harmonic mean over directions.", "The distance to the next band is the least at one k-point, among the states within 0.1 eV of the edge.", "Coordinates of k are in the reciprocal axes of the conventional cell.", "The remaining notes are on the crystal's structure and ground state.", "r²SCAN+rVV10 puts Cu's and Ag's filled d levels too high, so such a compound's gap is typically 0.6 to 1.1 eV too narrow, and can close."], "structure": {"cell": {"a": 6.525, "b": 4.221, "c": 7.366, "beta": 90.73}, "sites": [["La", "1a", 0, 0, 0], ["La", "1f", 0, 0.5, 0.5], ["Cu", "2m", 0.3601, 0, 0.3358], ["Se", "2m", 0.2651, 0, 0.6644], ["Se", "2n", 0.2658, 0.5, 0.1744]], "relaxed_in": "r²SCAN+rVV10", "starting_structure": "a calculated one from the Alexandria database"}, "values": {"electron_mass_mₑ": 0.54, "electron_masses_by_direction_mₑ": {"at 15° from a": 0.37, "at 15° from the normal to the ab plane": 0.62, "along b": 0.79}, "electron_density_of_states_mass_mₑ": 0.53, "effective_density_of_conduction_states_at_300_K_per_cm3": 9.7e+18, "conduction_bottom_at": "zone-boundary point k = (0.5, 0.5, −0.5)", "distance_to_the_next_conduction_band_eV": 0.47, "hole_mass_mₑ": 0.91, "hole_masses_by_direction_mₑ": {"at 13° from c": 0.72, "along b": 0.9, "at 13° from the normal to the bc plane": 1.3}, "hole_density_of_states_mass_mₑ": 1.0, "effective_density_of_valence_states_at_300_K_per_cm3": 2.7e+19, "valence_top_at": "Γ", "distance_to_the_next_valence_band_eV": 0.0}, "ground_state": {"method": "r²SCAN+rVV10", "program": "dft", "energy_above_hull_meV_per_atom": 102, "magnetic_order": "none"}, "notes_on_the_results": {"notes": ["The remaining notes are on the crystal's structure and ground state.", "The crystal lies 102 meV per atom above another structure of this formula, a measured one (COD 1532579) in space group P2_1/c."]}, "run_times": {"this_property": ["r²SCAN+rVV10 single point with band energies (8 atoms, 48 k-points, bands at 78 k-points): 19 s on 4 vCPUs (AMD EPYC).", "r²SCAN+rVV10 single point with band energies, 4 runs (8 atoms, 48 k-points): from 9 s (bands at 260 k-points) to 12 s (bands at 320 k-points) on 16 vCPUs (AMD EPYC), summing to 42 s.", "BoltzTraP2, band interpolation and Boltzmann transport (8 atoms, 5 bands, 601 irreducible k-points): 7 s on 4 vCPUs (AMD EPYC).", "Together these used 13 vCPU-minutes."]}}